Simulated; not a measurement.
{"formula": "LaTaO4", "space_group": "C2/c", "property": "lattice thermal conductivity", "of": {"temperature_K": 300}, "method": {"name": "the phonons' Boltzmann equation with three-phonon, four-phonon and isotope scattering, and wave-like tunnelling between branches, on forces from r²SCAN", "program": "The DFT code, phono3py 4.13 and FourPhonon 1.3, with our own scripts for the force constants", "known_error": "In our test of r²SCAN near 300 K on 44 crystals that are bonded in three dimensions, it lay typically 13% above single crystals' measured values and 50% above polycrystals', and one in ten was off by a factor of 2."}, "notes": ["The crystal is taken as perfectly ordered, and any mixing of its elements on one kind of site, as in a solid solution, would usually lower the conductivity, and greatly if their masses differ widely.", "The conductivity is a mean over directions, for the perfect lattice as it is at 0 K, whether or not that survives to this temperature.", "The force constants were fitted to the forces in 118 randomly displaced supercells, with Born charges found by perturbation theory with r²SCAN.", "The strongest bonds set the cubic forces' share, which says little of a loosely held atom.", "The carriers' medians are weighted by the heat that each mode carries, and that of the free path needn't be the product of the other two. These medians follow whichever modes still carry the heat, so more scattering can raise them.", "Branches are counted from the lowest at each wavevector.", "The phonons' mesh has 770 wavevectors, and a listed mode's share of the heat is that of all its equivalent wavevectors together. The modes nearest Γ also stand for the longer waves that the mesh misses, so their shares, and those of the lowest frequencies, depend on the mesh.", "Tunnelling between branches is in the conductivity, and is left out of the shares of the heat and of the medians.", "Wavevectors q are in the reciprocal axes of the conventional cell. After ≡ comes the shortest equivalent one.", "The values leave out spin–orbit coupling.", "The remaining notes are on the crystal's structure and ground state.", "In a wide-gap oxide of Ti, V, Nb, Ta, Mo or W, the gap in r²SCAN is typically 0 to 15% below the measured edge of absorption, by our tests."], "values": {"conductivity_W_per_m_K": 3.7, "conductivity_by_axis_W_per_m_K": {"a": 3.9, "b": 3.1, "c": 4.2}, "principal_conductivities_W_per_m_K": [3.1, 3.8, 4.2], "isotopically_pure_conductivity_W_per_m_K": 3.7, "conductivity_in_100_nm_grains_W_per_m_K": 2.9, "conductivity_by_axis_within_one_100_nm_grain_W_per_m_K": {"a": 3.2, "b": 2.4, "c": 3.4}, "frequency_below_which_heat_is_carried_in_100_nm_grains_cm-1": {"50%": 85, "90%": 371}, "percent_of_heat_by_the_lowest_three_branches_in_100_nm_grains": 54, "lattice_thermal_diffusivity_mm2_per_s": 1.6, "isochoric_heat_capacity_MJ_per_m3_K": 2.34, "heat_carriers": {"median_free_path_nm": 12, "median_speed_km_per_s": 2.5, "median_lifetime_ps": 4.9, "percent_of_heat_capacity_that_carries_half_the_heat": 1.6}, "frequency_below_which_heat_is_carried_cm-1": {"50%": 66, "90%": 340}, "percent_of_heat_by_frequency_cm-1": {"0 to 50": 37, "50 to 100": 28, "100 to 150": 14, "150 to 200": 5, "200 to 250": 3, "250 to 300": 2, "300 to 350": 2, "350 to 400": 3, "400 to 450": 1, "over 450": 5}, "percent_of_heat_by_branch": {"1": 16, "2": 25, "3": 23, "4": 3, "5": 3, "6": 4, "7 to 36": 27}, "modes_that_carry_the_most_heat": [{"branch": 3, "at": "q = (0, 0, 1/11)", "equivalent_wavevectors": 2, "frequency_cm-1": 43, "speed_km_per_s": 5.5, "lifetime_ps": 30, "percent_of_heat": 3.6}, {"branch": 3, "at": "q = (0, 1/5, 0)", "equivalent_wavevectors": 2, "frequency_cm-1": 28, "speed_km_per_s": 4.8, "lifetime_ps": 41, "percent_of_heat": 2.8}, {"branch": 3, "at": "q = (1/7, 0, 0)", "equivalent_wavevectors": 2, "frequency_cm-1": 48, "speed_km_per_s": 5.5, "lifetime_ps": 20, "percent_of_heat": 2.3}, {"branch": 2, "at": "q = (1/7, 0, −1/11)", "equivalent_wavevectors": 2, "frequency_cm-1": 23, "speed_km_per_s": 3.3, "lifetime_ps": 54, "percent_of_heat": 2.1}, {"branch": 3, "at": "q = (0, 1/5, 1/11)", "equivalent_wavevectors": 4, "frequency_cm-1": 52, "speed_km_per_s": 5.1, "lifetime_ps": 12, "percent_of_heat": 2.0}, {"branch": 3, "at": "q = (1/7, 1/5, 0)", "equivalent_wavevectors": 4, "frequency_cm-1": 54, "speed_km_per_s": 5.0, "lifetime_ps": 12, "percent_of_heat": 1.9}, {"branch": 2, "at": "q = (0, 1/5, 1/11)", "equivalent_wavevectors": 4, "frequency_cm-1": 27, "speed_km_per_s": 2.7, "lifetime_ps": 38, "percent_of_heat": 1.7}, {"branch": 2, "at": "q = (1/7, 1/5, −1/11)", "equivalent_wavevectors": 4, "frequency_cm-1": 29, "speed_km_per_s": 3.1, "lifetime_ps": 27, "percent_of_heat": 1.6}], "heat_capacity_weighted_anharmonic_linewidth_percent_of_frequency": 2.9, "cubic_forces_at_classical_thermal_displacements_percent_of_harmonic": 14, "four_phonon_percent_of_heat_carrying_phonons_scattering": 9, "tunnelling_percent_of_conductivity": 11}, "structure": {"cell": {"a": 7.251, "b": 11.479, "c": 5.153, "beta": 129.34}, "sites": [["La", "4e", 0, 0.1328, 0.25], ["Ta", "4e", 0, 0.5969, 0.25], ["O", "8f", 0.1483, 0.2967, 0.6623], ["O", "8f", 0.2299, 0.4683, 0.196]], "relaxed_in": "r²SCAN", "starting_structure": "a calculated one from the Alexandria database"}, "ground_state": {"method": "r²SCAN", "program": "dft", "energy_above_hull_meV_per_atom": 0, "magnetic_order": "none"}, "notes_on_the_results": {"notes": ["The direction of the lowest principal value lies along b.", "The conductivity would be 9% higher without four-phonon scattering, and 1% lower in the relaxation-time approximation.", "Our own correction for the longest sound waves, which phono3py's mesh samples poorly, gives 11% of the conductivity.", "The grains' walls are taken to scatter every phonon. The conductivity in grains includes 0.39 W/(m K) of tunnelling, which was calculated again with the walls' scattering added to the modes' widths. The values by axis within one grain include tunnelling.", "Tunnelling isn't calculated again for the mean values without four-phonon scattering and with one isotope of each element, but is held at 0.39 W/(m K).", "By the fitted force constants, the lowest optical mode at Γ is 99 cm⁻¹, moving the atoms mostly along a, with 52% of its kinetic energy on Ta and 43% on La; and the lowest mode of the waves that double the cell, at the zone-boundary point q = (1, 0, 0) ≡ (0, 1, 0), is 61 cm⁻¹, moving the atoms mostly along a, with 50% of its kinetic energy on Ta and 42% on La. A mode can be low because its atoms are heavy, so these shares needn't show which atom is held most loosely.", "A separate calculation of its harmonic spectrum, by frozen waves, found no imaginary mode at its own wavevectors."]}, "run_times": {"this_property": ["Drawing of randomly displaced supercells: 2 s on 4 vCPUs (Intel Xeon).", "r²SCAN single point, 28 runs: from 9 s (60 atoms, 6 k-points) to 15 s (60 atoms, 9 k-points) on 16 vCPUs (AMD EPYC), summing to 5.2 min.", "r²SCAN single point, 94 runs: from 10 s (36 atoms, 4 k-points) to 30 s (48 atoms, 2×2×2 k-mesh) on 4 vCPUs (AMD EPYC), summing to 30 min.", "r²SCAN DFPT permittivity and Born charges with their ground state (12 atoms, 60 k-points, further k-points of its own for the field's response): 10 s on 16 vCPUs (AMD EPYC).", "phono3py and FourPhonon, phonon Boltzmann transport with three-phonon scattering and randomly sampled four-phonon processes, after a fit of force constants to given forces (12 atoms, 770 three-phonon q-points): 7.2 min on 16 vCPUs (AMD EPYC).", "Together these used 5.3 vCPU-hours."]}}